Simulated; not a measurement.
{"formula": "Y6SnSe4", "space_group": "Cmcm", "property": "band gap", "method": {"name": "HSE06, without phonons or spin–orbit coupling", "program": "dft", "known_error": "In our tests HSE06 left no gap in two magnets that are measured to have one of about 1 eV or more."}, "notes": ["The calculation keeps the crystal's symmetry, so it could miss a gap that needs orbitals or charges to order, or atoms to pair."], "caution": "Some of these results are doubtful; see the notes after them.", "structure": {"cell": {"a": 4.124, "b": 13.2, "c": 20.532}, "sites": [["Y", "4a", 0, 0, 0], ["Y", "4c", 0, 0.1614, 0.25], ["Y", "8f", 0, 0.2667, 0.5959], ["Y", "8f", 0, 0.4516, 0.1639], ["Sn", "4c", 0, 0.8322, 0.25], ["Se", "8f", 0, 0.0894, 0.1229], ["Se", "8f", 0, 0.3588, 0.0369]], "relaxed_in": "r²SCAN+rVV10", "starting_structure": "a calculated one from the Alexandria database"}, "values": {"band_gap_eV": 0.0, "sizes_of_the_largest_moments_within_atomic_spheres_μB": {"Y": 0.1}}, "ground_state": {"method": "r²SCAN+rVV10", "program": "dft", "energy_above_hull_meV_per_atom": 8, "band_gap_eV": 0.0, "band_gap_with_spin_orbit_eV": 0.0, "magnetic_order": "ferromagnetic", "kind_of_order_is_decided_in_this_method": false}, "notes_on_the_results": {"notes": ["Neither spin has a gap at the Fermi level in HSE06.", "HSE06's run for the gap ends with other moments than the ground state's: the net moment per formula unit goes from 0.91 to 1.29 μB.", "The remaining notes are on the crystal's structure and ground state.", "The magnetic order is undecided, since the lowest states are too close to rank with confidence. DFT often gives a metal weak moments that the real one lacks, so this one's may not be real."]}, "run_times": {"this_property": ["HSE06 single point with band energies (22 atoms, 20 k-points, bands at 11 k-points, spin-polarised): 2.2 min on 32 vCPUs (Intel Xeon)."]}}